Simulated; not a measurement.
{"formula": "CuMgInTe3", "space_group": "Cm", "property": "point defect", "of": {"defect": "interstitial H"}, "method": {"name": "HSE06 supercell at one k-point, with the atoms held where r²SCAN+rVV10 left them after a search in PBEsol, and corrected for its size", "program": "VASP 6.6.1, with our DFT code for the band gap and the permittivities, and pydefect 0.10.1 for the correction", "known_error": "Hydrogen's levels were 0.09 eV from measured ones on average in eight semiconductors."}, "notes": ["Charges from +1 to −1 were calculated, in a supercell of 48 atoms whose images lie 10.9 Å apart. There, at one mean-value k-point, away from Γ, VASP relaxed twelve defect structures with PBEsol, and then, with r²SCAN+rVV10, the best at each charge that the defect held. A relaxation stops, often at its first step in the second functional, once it is predicted to gain under 4 meV more in the first or 8 meV in the second, and that gain is counted. One that runs out of steps may have up to 50 meV left. The size correction (after Kumagai and Oba) uses a static permittivity of 10.5 to 11.0 by axis.", "Only its likeliest places were calculated, so a lower one may have been missed. Only the nearest neighbours are listed, so longer bonds may be left out.", "The remaining notes are on the crystal's structure and ground state.", "r²SCAN+rVV10 puts Cu's and Ag's filled d levels too high, so such a compound's gap is typically 0.6 to 1.1 eV too narrow, and can close.", "With spin–orbit coupling a gap in r²SCAN+rVV10 is usually too narrow, so it needn't be nearer the real one than the gap without."], "structure": {"cell": {"a": 14.748, "b": 4.443, "c": 6.277, "beta": 115.18}, "sites": [["Cu", "2a", 0, 0, 0], ["Mg", "2a", 0.3384, 0, 0.3245], ["In", "2a", 0.6631, 0, 0.6373], ["Te", "2a", 0.1572, 0, 0.9131], ["Te", "2a", 0.4985, 0, 0.2042], ["Te", "2a", 0.8448, 0, 0.5957]], "relaxed_in": "r²SCAN+rVV10", "starting_structure": "a calculated one, made by putting other elements into a structure from the Materials Project or the Crystallography Open Database and relaxing it with the learned potential PET-OMat"}, "values": {"host_band_gap_eV": 1.42, "stable_charges": [1, -1], "transition_levels": [{"charges": "+1/-1", "above_valence_band_eV": 0.67, "below_conduction_band_eV": 0.75}]}, "ground_state": {"method": "r²SCAN+rVV10", "program": "our DFT code", "energy_above_hull_meV_per_atom": 27, "magnetic_order": "none"}, "notes_on_the_results": {"notes": ["VASP then ran HSE06 on four of the defect's structures and on the perfect cell, with the atoms held. Those are the states that were stable in r²SCAN or might become so, and the hybrid hasn't tested any other charge. The valence-band top is the perfect cell's highest level, moved by r²SCAN's step from its k-point to the true top, and the gap of 1.4 eV is HSE06's by our DFT code. These values leave out spin–orbit coupling, which narrows the ground state's gap by 0.12 eV.", "As the Fermi level rises through the gap, the defect's charge goes from +1 to −1. (+1/−1) lies 0.67 eV above the valence-band top and 0.75 eV below the conduction-band bottom. It takes more than one electron at once (negative U), and there the charge 0 lies 0.32 eV higher.", "Counting from the valence-band top, the study from r²SCAN+rVV10's energies, in the same gap, has (+1/−1) at 0.64 eV.", "At a charge of +1, it has 1 Cu at 1.53 Å. At a charge of −1, it has 1 Cu at 1.60 Å and 2 Mg at 2.03 Å, and one Cu atom has moved 1.4 Å towards it."]}, "run_times": {"this_property": ["Our DFT code, r²SCAN single point, 2 runs (6 atoms): 12 s (48 k-points) and 22 s (192 k-points) on 4 vCPUs (AMD EPYC).", "Our DFT code, r²SCAN single point with band energies, 2 runs (6 atoms, 135 k-points): 18 s (bands at 22 k-points) and 35 s (bands at 164 k-points) on 4 vCPUs (AMD EPYC).", "Our DFT code, HSE06 single point with band energies (6 atoms, 72 k-points, bands at 3 k-points): 80 s on 16 vCPUs (AMD EPYC).", "Our DFT code, r²SCAN single point with band energies (6 atoms, 135 k-points, bands at 4 k-points): 12 s on 4 vCPUs (Intel Xeon 6975P-C).", "Our DFT code, r²SCAN DFPT Γ-point phonons, permittivity and Born charges with their ground state (6 atoms, 135 k-points, further k-points of its own for the field's response): 4.6 min on 4 vCPUs (Intel Xeon 6975P-C).", "pydefect, finite-size charge corrections, 18 runs: 2 to 5 s each on 4 vCPUs, summing to 50 s.", "Its runs, timed or not, include those on the perfect crystal, and the semilocal search for the defect's structures."]}}